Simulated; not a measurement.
{"formula": "Pt2CuAu6", "space_group": "C2/m", "property": "optical response and colour of a metal", "method": {"name": "r²SCAN", "program": "dft", "known_error": "In our tests on 21 metals, its reflectance near 633 nm missed the measured one by 4 percentage points in the median, but by 19 to 28 in copper, TiN and AuAl₂, and in an earlier test by 38 in VN."}, "notes": ["The spectrum is that of independent particles, without local fields or spin–orbit coupling. The free electrons' damping isn't calculated, but taken as 0.1 eV. The transitions between bands are smeared by 0.1 eV, and their lifetimes, which would smooth peaks and dips, are left out.", "A reflectance is a flat surface's at normal incidence, and the colour is that of its mirror reflection in daylight. They and ε are means over polarisations. The film is free-standing and has that mean ε, and the sunlight is AM1.5G. The sphere is far smaller than the wavelength, and a value for a range is a mean over photon energy.", "r²SCAN puts the filled d bands of Au too high, so any transitions from them begin too low, in a true metal by some tenths of an eV.", "The lowest plasmon is taken as the first energy at which ε₁ rises through zero with an ε₂ under 2, or under 5 if that zero is sharp. The strongest peak of energy loss can lie far higher. Over 8 eV ε₁ often grazes zero, so the plasmon can be many eV wide, and another zero could have counted. Its energy hasn't been tested against measurement."], "values": {"unscreened_plasma_energy_of_free_electrons_eV": 6.48, "least_unscreened_plasma_energy_over_polarisations_eV": 6.33, "polarisation_of_plasmon_and_onset": "none, as they are those of the mean ε", "lowest_plasmon_eV": 23.81, "interband_onset_eV": null, "reflectance_percent": {"450 nm": 55, "550 nm": 60, "633 nm": 63, "650 nm": 64}, "permittivity_at_633_nm": {"ε1": -8.7, "ε2": 17}, "interband_ε2": {"0.5 eV": 42, "0.75 eV": 27, "1 eV": 22, "1.25 eV": 22, "1.5 eV": 21, "2 eV": 16, "3 eV": 9.6, "5 eV": 5.3}, "plasmonic_quality_−ε1/ε2_at_633_nm": 0.52, "colour_CIELAB": {"L*": 82, "a*": 0, "b*": 5, "C*": 5}, "sunlight_absorbed_by_an_opaque_piece_percent": 32, "daylight_through_a_10_nm_film_percent": 27, "width_of_hyperbolic_range_eV": 0.0, "absorption_of_a_small_sphere_in_water_um2_per_um3": {"400 to 700 nm": 20, "700 to 1350 nm": 4.7}, "mean_interband_ε2_from_800_to_2500_nm": 25}, "structure": {"cell": {"a": 8.924, "b": 4.046, "c": 8.553, "beta": 107.45}, "sites": [["Pt", "4i", 0.3348, 0, 0.4466], ["Cu", "2a", 0, 0, 0], ["Au", "4i", 0.002, 0, 0.3312], ["Au", "4i", 0.3339, 0, 0.78], ["Au", "4i", 0.3348, 0, 0.1076]], "relaxed_in": "r²SCAN", "starting_structure": "a calculated one from the Alexandria database"}, "ground_state": {"method": "r²SCAN", "program": "dft", "energy_above_hull_meV_per_atom": 59, "magnetic_order": "none"}, "notes_on_the_results": {"notes": ["The free electrons' plasma energy is 6.48 eV (6.8 nearly perpendicular to the ab plane, 6.3 at 6° from a and 6.3 along b). The mean ε₁ first rises through zero at 5.44 eV, but with an ε₂ of 4.8 that is too damped to count as a plasmon. With such a loss a zero counts only if its width is under a fifth of its energy, and this one's width is more than that energy. The lowest zero that is sharp, or has little loss, is the plasmon at 23.81 eV.", "The mean ε₂ of the transitions between bands is already over 1 at 0.3 eV, the lowest energy that is looked at, so no onset is given. A clear window, in which it stays under 1 just above the plasmon, is looked for only where the plasmon lies under 5 eV.", "The absorption of a small sphere of it in water has no strong, clear peak between 0.5 and 5 eV, but rises to 76 μm² per μm³ by 5 eV. The sphere's plasmon needs ε₁ near −3.5 and a small ε₂.", "From 5.38 eV to 5.49 eV, ε₁ is negative for one polarisation and positive for another. But to count as hyperbolic it has to be larger in size than ε₂ in both, and no such range is 0.05 eV wide. Within that stretch it comes nearest at 5.45 eV, where ε is −0.09 + 4.6i at 37° from a and 0.10 + 4.9i at 20° from c."]}, "run_times": {"this_property": ["r²SCAN single point with independent-particle optics (9 atoms, 480 k-points, 240-point k-mesh for the optics, 142 bands, k·p interpolation between the k-points): 51 s on 16 vCPUs (AMD EPYC)."]}}